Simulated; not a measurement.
{"formula": "AgNO3", "space_group": "R3m", "property": "point defect", "of": {"defect": "Ag vacancy"}, "method": {"name": "r²SCAN supercell at one k-point, searched from several starting structures in PBEsol, corrected for its size, and set against HSE06's band edges", "program": "VASP 6.6.1, with our DFT code for the band edges and the permittivity, and pydefect 0.10.1 for the correction"}, "notes": ["The remaining notes are on the crystal's structure and ground state.", "A real form can lie above another if it is made at high pressure or temperature. DFT can also misrank two forms, as r²SCAN puts rutile above anatase, and hcp Co above bcc.", "r²SCAN puts Cu's and Ag's filled d levels too high, so such a compound's gap is typically 0.8 to 1.5 eV too narrow, and can close."], "caution": "Some of these results are doubtful; see the notes after them.", "values": {"stable_charges": null, "transition_levels": null, "formation_energy_with_fermi_level_at_valence_band_top_eV": null, "formation_energy_with_fermi_level_in_mid_gap_eV": null}, "structure": {"cell": {"a": 5.087, "c": 8.172}, "sites": [["Ag", "3a", 0, 0, 0], ["N", "3a", 0, 0, 0.4203], ["O", "9b", 0.1423, 0.8577, 0.4179]], "relaxed_in": "r²SCAN", "starting_structure": "a calculated one from the Materials Project"}, "ground_state": {"method": "r²SCAN", "program": "our DFT code", "energy_above_hull_meV_per_atom": 24, "magnetic_order": "none"}, "notes_on_the_results": {"notes": ["Charges from +1 to −1 were calculated, in a supercell of 60 atoms whose images lie 9.6 Å apart. There, at one mean-value k-point, away from Γ, VASP relaxed three defect structures with PBEsol, and then, with r²SCAN, the best at each charge that the defect held. A relaxation stops, often at its first step in the second functional, once it is predicted to gain under 4 meV more in the first or 8 meV in the second, and that gain is counted. One that runs out of steps may have up to 50 meV left. The size correction (after Kumagai and Oba) uses a static permittivity of 5.8 to 8.2 by axis.", "The band edges are HSE06's, by our DFT code, 3.5 eV apart. Aligned by the mean electrostatic potential, HSE06's valence-band top lies 0.95 eV below r²SCAN's, and its conduction-band bottom 0.52 eV above r²SCAN's, whose gap is 2.01 eV with the supercell's settings. Unless it is said below, a deep level stays put while those edges move, so its depth changes by that edge's shift.", "The defect's levels aren't settled, since at a charge of +1 and −1 the whole cell rearranged. Started from the same rearrangement, the perfect supercell falls by 1.80 eV in PBEsol, so at the search's rough settings the crystal itself isn't stable.", "These further numbers aren't settled. States at a charge of +1 and −1 aren't counted, since the whole cell rearranged. If they are counted, then by r²SCAN's own states, at +1 and −1, (+1/−1) lies 1.08 eV above the valence-band top. A rearranged cell's energy may include the 1.80 eV that the perfect supercell gains too. The formation energy in mid-gap is then −0.65 eV, under the conditions of growth that favour the defect most.", "The remaining notes are on the crystal's structure and ground state.", "The crystal lies 24 meV per atom above another structure of this formula, one from the Materials Project in space group Pbca."], "on_the_method": {"known_error": "This sort of defect wasn't checked systematically, but donors' levels deeper than 0.1 eV were 0.4 eV from measured ones on average, and anion vacancies' 0.6 eV; formation energies were 0.5 eV off for Schottky and Frenkel pairs, nearly all in halides, and a like calculation of neutral oxygen vacancies was 0.8 eV off."}}, "run_times": {"this_property": ["Our DFT code, r²SCAN single point, 2 runs (5 atoms): 6 s (175 k-points) and 8 s (9×9×9 k-mesh) on 4 vCPUs (AMD EPYC).", "Our DFT code, HSE06 single point with band energies (5 atoms, 175 k-points, bands at 3 k-points): 25 s on 16 vCPUs (AMD EPYC).", "Our DFT code, r²SCAN single point with band energies (5 atoms, 7×7×7 k-mesh, bands at 4 k-points): 5 s on 4 vCPUs (AMD EPYC).", "Our DFT code, r²SCAN DFPT Γ-point phonons, permittivity and Born charges with their ground state (5 atoms, 7×7×7 k-mesh, further k-points of its own for the field's response): 12 s on 16 vCPUs (AMD EPYC).", "pydefect, finite-size charge corrections, 6 runs: 2 to 3 s each on 4 vCPUs (AMD EPYC), summing to 14 s.", "Its runs, timed or not, include those on the perfect crystal, and any on an element, but not those behind its hull of competing phases."]}}